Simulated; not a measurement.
{"formula": "Ti8IrPd3", "space_group": "P4/mmm", "property": "electric field gradients and quadrupole couplings", "method": {"name": "r²SCAN", "program": "our DFT code", "known_error": "These runs use's own PAW data, which differ from the ground state's."}, "notes": ["The gradients are for atoms at rest. Vzz is the tensor's principal value of largest size. A coupling is the size of eQVzz/h, for the isotope's tabulated quadrupole moment Q (Stone, IAEA, INDC(NDS)-0833, 2021). A site's number counts its element's sites in the structure's order.", "Spin–orbit coupling is left out, which can move the gradients at and beside Ir. In our tests it moved some heavy elements' by next to nothing, and Bi's in Bi₂Se₃ by over half."], "values": {"sites": {"Ti1": {"Vzz_1e21_V_per_m2": 2.19, "asymmetry": 0.0, "isotope": "49Ti", "quadrupole_coupling_size_MHz": 13.1, "highest_NQR_line_MHz": 2.81}, "Ti2": {"Vzz_1e21_V_per_m2": 1.74, "asymmetry": 0.0, "isotope": "49Ti", "quadrupole_coupling_size_MHz": 10.4, "highest_NQR_line_MHz": 2.23}, "Ti3": {"Vzz_1e21_V_per_m2": 1.16, "asymmetry": 0.0, "isotope": "49Ti", "quadrupole_coupling_size_MHz": 6.94, "highest_NQR_line_MHz": 1.49}, "Ti4": {"Vzz_1e21_V_per_m2": 1.96, "asymmetry": 0.0, "isotope": "49Ti", "quadrupole_coupling_size_MHz": 11.7, "highest_NQR_line_MHz": 2.51}, "Ir": {"Vzz_1e21_V_per_m2": -14.3, "asymmetry": 0.0, "Vzz_axis": "along c", "isotope": "191Ir", "quadrupole_coupling_size_MHz": 282, "highest_NQR_line_MHz": 141}, "Pd1": {"Vzz_1e21_V_per_m2": -6.83, "asymmetry": 0.0, "isotope": "105Pd", "quadrupole_coupling_size_MHz": 109, "highest_NQR_line_MHz": 32.7}, "Pd2": {"Vzz_1e21_V_per_m2": -6.6, "asymmetry": 0.0, "isotope": "105Pd", "quadrupole_coupling_size_MHz": 105, "highest_NQR_line_MHz": 31.6}}}, "structure": {"cell": {"a": 3.083, "c": 19.893}, "sites": [["Ti", "2g", 0, 0, 0.1655], ["Ti", "2g", 0, 0, 0.3309], ["Ti", "2h", 0.5, 0.5, 0.0794], ["Ti", "2h", 0.5, 0.5, 0.4174], ["Ir", "1a", 0, 0, 0], ["Pd", "1b", 0, 0, 0.5], ["Pd", "2h", 0.5, 0.5, 0.2482]], "relaxed_in": "r²SCAN", "starting_structure": "a guess, made by putting other elements into another crystal's structure, and relaxing or resizing it with learned potentials"}, "ground_state": {"method": "r²SCAN", "program": "our DFT code", "energy_above_hull_meV_per_atom": 4, "magnetic_order": "none"}, "notes_on_the_results": {"notes": ["By Löwdin's projections in our DFT code, Ir's d orbitals hold 8.01 electrons, and dxy + dx²−y² − (dxz + dyz)/2 − dz² is +0.05, with z along the axis of Vzz. These counts move charge from anions to cations, so they compare only between sites with like neighbours, and to about 0.03 electron. A positive imbalance makes Vzz more positive, but uneven p orbitals, which aren't counted, often outweigh it.", "The gradient at Pd1 and Pd2 is what is left of large parts that cancel. In our repeats of gradients over 0.3 × 10²¹ V/m² that passed our other checks, our DFT code's and VASP's sizes differed by over a quarter at 3 of 36 sites of Pd.", "The gradient at Ir is less sure than the known error says.", "At Ti1, Ti2, Ti3, Ti4, Pd1 and Pd2, a coarser mesh of k-points may change the gradient by up to a quarter, or by 0.04 × 10²¹ V/m² where it is small."]}, "run_times": {"this_property": ["Our DFT code, r²SCAN single point with electric field gradients (12 atoms, 968 k-points): 85 s on 4 vCPUs (Intel Xeon).", "Our DFT code, r²SCAN single point with electric field gradients on a coarser k-mesh as a check (12 atoms, 512 k-points): 28 s on 4 vCPUs (Intel Xeon).", "Our DFT code, r²SCAN single point (12 atoms, 512 k-points): 37 s on 4 vCPUs (AMD EPYC).", "Together these used 10 vCPU-minutes."]}}